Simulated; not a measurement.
{"formula": "NiIrVS4", "space_group": "Imma", "property": "electric field gradients and quadrupole couplings", "method": {"name": "r²SCAN", "program": "our DFT code", "known_error": "These runs use our DFT code's usual PAW data, as the ground state did."}, "notes": ["The gradients are for atoms at rest. Vzz is the tensor's principal value of largest size. A coupling is the size of eQVzz/h, for the isotope's tabulated quadrupole moment Q (Stone, IAEA, INDC(NDS)-0833, 2021). A site's number counts its element's sites in the structure's order.", "Spin–orbit coupling is left out, which can move the gradients at and beside Ir. In our tests it moved some heavy elements' by next to nothing, and Bi's in Bi₂Se₃ by over half.", "The gradients are those of the magnetic state, whose order, uneven filling of the orbitals or slight distortion can give a site a gradient or an asymmetry that the structure's symmetry forbids. Where it makes a site's atoms differ, the largest is given. An NQR line leaves out the hyperfine field of that order, which would split it.", "The remaining notes are on the crystal's structure and ground state.", "Without a U, r²SCAN can turn an insulating sulfide or selenide with moments into a metal, as r²SCAN did GaV₄S₈ in our tests, though most such metals had no gap in HSE06 either.", "r²SCAN can give a metal moments that are too large, or that the real one lacks, and can choose the wrong order."], "caution": "Some of these results are doubtful; see the notes after them.", "structure": {"cell": {"a": 6.699, "b": 7.196, "c": 9.661}, "sites": [["Ni", "4e", 0, 0.25, 0.6355], ["Ir", "4a", 0, 0, 0], ["V", "4c", 0.25, 0.25, 0.25], ["S", "8h", 0, 0.0129, 0.2466], ["S", "8i", 0.2343, 0.25, 0.0002]], "relaxed_in": "r²SCAN", "starting_structure": "a calculated one from the Alexandria database"}, "values": {"sites": {"Ni": {"Vzz_1e21_V_per_m2": 4.27, "asymmetry": 0.35, "isotope": "61Ni", "quadrupole_coupling_size_MHz": 16.7, "highest_NQR_line_MHz": 8.52}, "Ir": {"Vzz_1e21_V_per_m2": -7.0, "asymmetry": 0.0, "Vzz_axis": "at 45° to its shortest bond (to S)", "isotope": "191Ir", "quadrupole_coupling_size_MHz": 138, "highest_NQR_line_MHz": 69.0}, "V": {"Vzz_1e21_V_per_m2": -3.07, "asymmetry": 0.96, "isotope": "51V", "quadrupole_coupling_size_MHz": 3.87, "highest_NQR_line_MHz": 0.746}, "S1": {"Vzz_1e21_V_per_m2": 6.22, "asymmetry": 0.33, "isotope": "33S", "quadrupole_coupling_size_MHz": 10.4, "highest_NQR_line_MHz": 5.32}, "S2": {"Vzz_1e21_V_per_m2": -7.58, "asymmetry": 0.26, "isotope": "33S", "quadrupole_coupling_size_MHz": 12.7, "highest_NQR_line_MHz": 6.43}}}, "ground_state": {"method": "r²SCAN", "program": "our DFT code", "energy_above_hull_meV_per_atom": 30, "magnetic_order": "ferrimagnetic"}, "notes_on_the_results": {"notes": ["Among the atoms of Ir, Vzz lies along 2 different directions.", "By Löwdin's projections in our DFT code, Ir's d orbitals hold 7.82 electrons, and dxy + dx²−y² − (dxz + dyz)/2 − dz² is +0.02, with z along the axis of Vzz. These counts move charge from anions to cations, so they compare only between sites with like neighbours, and to about 0.03 electron. A positive imbalance makes Vzz more positive, but uneven p orbitals, which aren't counted, often outweigh it.", "The gradient at Ir is less sure than the known error says.", "The gradient at Ni is less sure than the known error says. In our repeats of gradients over 0.3 × 10²¹ V/m² that passed our other checks, our DFT code's and VASP's sizes differed by over a quarter at 17 of 48 sites of Ni, against 4% of the sites of most other elements.", "At Ni, V, S1 and S2, a coarser mesh of k-points may change the gradient by up to a quarter, or by 0.04 × 10²¹ V/m² where it is small.", "Where the asymmetry is near 1, Vzz's sign and axis say little."]}, "run_times": {"this_property": ["Our DFT code, r²SCAN single point with electric field gradients (14 atoms, 800 k-points, spin-polarised): 47 s on 16 vCPUs (Intel Xeon).", "Our DFT code, r²SCAN single point with electric field gradients on a coarser k-mesh as a check (14 atoms, 384 k-points, spin-polarised): 2.4 min on 4 vCPUs (Intel Xeon).", "Our DFT code, r²SCAN single point (14 atoms, 384 k-points, spin-polarised): 47 s on 16 vCPUs (AMD EPYC).", "Together these used 35 vCPU-minutes."]}}